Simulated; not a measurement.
{"formula": "RbCuWS4", "space_group": "P2_1/m", "property": "orbital make-up of the electronic states", "method": {"name": "r²SCAN+rVV10, with Löwdin's projections of the states", "program": "our DFT code", "known_error": "In our tests on 61 crystals, our DFT code and VASP agreed within 0.05 eV on a centre and 1 point on a share nine times in ten, but another choice of orbitals often changes a share by 10 to 60% of itself, and typically moves a centre by 0.1 eV, or by 0.3 for an early metal's d and 0.7 for a metal's p."}, "notes": ["Our DFT code projects the states on free atoms' orbitals, made orthogonal by Löwdin's method, and our own script averages over energy, so counts and shares are approximate.", "A shell's centre is the mean energy of the middle 80% of its filled states, over all its element's atoms, and its marks are the means around their 10% and 90% points. Its count includes its share of the bonds, so a formally empty shell has one too.", "Energies are from the valence-band top, and states are counted down to −12 eV, or −17 for Rb 4p, W 5d and S 3p. A shell may have gaps between its marks, so its centre is a mean and needn't be a level. Weight in a distant band can pull a mark far out, and the centre too.", "The shares of the highest filled and the lowest empty state are means over any states that are degenerate with them. Those within 0.3 eV can differ, since a flatter band nearby can outweigh that state.", "The rest of the states lies in shells that aren't named, such as most elements' outer s, or in no orbital, as between the atoms. Most metals' empty p shells aren't projected on, so their neighbours' counts and shares take in part of that weight.", "These states are calculated without spin–orbit coupling, which would split Rb 4p and W 5d.", "The remaining notes are on the crystal's structure and ground state.", "r²SCAN+rVV10 puts Cu's and Ag's filled d levels too high, so such a compound's gap is typically 0.6 to 1.1 eV too narrow, and can close."], "caution": "The crystal's structure or ground state is in some doubt; see the notes after the results.", "values": {"filled_shells": {"Rb 4p": {"electrons_per_atom": 6.0, "centre_eV": -10.75, "lower_mark_eV": -10.8, "upper_mark_eV": -10.7}, "Cu 3d": {"electrons_per_atom": 9.6, "centre_eV": -2.39, "lower_mark_eV": -4.0, "upper_mark_eV": -0.7}, "W 5d": {"electrons_per_atom": 4.7, "centre_eV": null, "lower_mark_eV": null, "upper_mark_eV": -1.9}, "S 3p": {"electrons_per_atom": 4.6, "centre_eV": -2.88, "lower_mark_eV": -4.6, "upper_mark_eV": -0.6}}, "shares_within_0.3_eV_of_the_valence_band_top_percent": {"S 3p": 73, "Cu 3d": 24, "W 5d": 1, "the rest": 2}, "shares_within_0.3_eV_of_the_conduction_band_bottom_percent": {"W 5d": 52, "S 3p": 35, "Cu 3d": 3, "the rest": 9}, "shares_of_the_highest_filled_state_percent": {"S 3p": 79, "Cu 3d": 18, "W 5d": 2, "the rest": 1}, "shares_of_the_lowest_empty_state_percent": {"W 5d": 55, "S 3p": 35, "Cu 3d": 1, "the rest": 9}}, "structure": {"cell": {"a": 5.433, "b": 7.203, "c": 9.466, "beta": 106.58}, "sites": [["Rb", "2e", 0.1956, 0.25, 0.3611], ["Cu", "2e", 0.6466, 0.25, 0.7916], ["W", "2e", 0.1469, 0.25, 0.7905], ["S", "2e", 0.8072, 0.25, 0.5898], ["S", "2e", 1.0076, 0.25, 0.986], ["S", "4f", 0.3832, 0.0005, 0.7923]], "relaxed_in": "r²SCAN+rVV10", "starting_structure": "a calculated one from the Alexandria database"}, "ground_state": {"method": "r²SCAN+rVV10", "program": "our DFT code", "energy_above_hull_meV_per_atom": 31, "magnetic_order": "none"}, "notes_on_the_results": {"notes": ["Part of W 5d lies far down, among the s bands, which pull its lower mark down to −9.1 eV, and can pull its centre too, which comes out at −3.86 eV, so neither is given as a value.", "The highest energy at which Rb 4p holds most of the states is −10.64 eV, and the next band begins 4.90 eV above that.", "The remaining notes are on the crystal's structure and ground state.", "The crystal lies 31 meV per atom above another structure of this formula, one from our own calculations in space group I-4."]}, "run_times": {"this_property": ["Our DFT code, r²SCAN+rVV10 single point with density of states (14 atoms, 60 k-points, 528-point k-mesh for the density of states): 41 s on 16 vCPUs (Intel Xeon)."]}}